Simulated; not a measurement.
{"formula": "Sr2MgIr2", "space_group": "Immm", "property": "Mössbauer parameters", "of": {"nucleus": "193Ir"}, "method": {"name": "r²SCAN", "program": "dft", "known_error": "These runs use the DFT code's usual PAW data, as the ground state did."}, "notes": ["The hyperfine field rests on the calculated magnetic order, leaves out its orbital and dipolar parts, which can be as large, and isn't given as a value. It has hardly been tested at this nucleus, and may be several times off.", "Spin–orbit coupling is left out, which can move the gradients at and beside Ir. In our tests it moved some heavy elements' by next to nothing, and Bi's in Bi₂Se₃ by over half.", "The gradients are those of the magnetic state, whose order, uneven filling of the orbitals or slight distortion can give a site a gradient or an asymmetry that the structure's symmetry forbids.", "The remaining notes are on the crystal's structure and ground state.", "The magnetic orders were compared without spin–orbit coupling, which is strong on Ir, and can change which is lowest."], "caution": "The crystal's structure or ground state is in some doubt; see the notes after the results.", "values": {"sites": {"Ir": {"isomer_shift_mm_per_s": 1.64, "quadrupole_splitting_mm_per_s": -2.7, "Vzz_1e21_V_per_m2": -16.4, "asymmetry": 0.64, "Vzz_axis": "along b (towards a neighbouring Ir)", "contact_hyperfine_field_T": null}}}, "structure": {"cell": {"a": 4.482, "b": 5.587, "c": 9.57}, "sites": [["Sr", "4i", 0, 0, 0.3017], ["Mg", "2b", 0, 0.5, 0.5], ["Ir", "4g", 0, 0.2714, 0]], "relaxed_in": "r²SCAN", "starting_structure": "a calculated one from the Alexandria database"}, "ground_state": {"method": "r²SCAN", "program": "dft", "energy_above_hull_meV_per_atom": 46, "magnetic_order": "ferromagnetic", "kind_of_order_is_decided_in_this_method": false}, "notes_on_the_results": {"notes": ["The parameters are for atoms at rest. Velocities are for the γ ray of 73 keV. The splitting has the sign of eQVzz, for the ground level's tabulated quadrupole moment Q of +751 mb (Stone, IAEA, INDC(NDS)-0833, 2021).", "At Ir the calculation gives a contact hyperfine field of +1.0 T, counted as positive along the crystal's net spin moment.", "By Löwdin's projections in the DFT code, Ir's d orbitals hold 8.28 electrons, and dxy + dx²−y² − (dxz + dyz)/2 − dz² is +0.32, with z along the axis of Vzz. These counts move charge from anions to cations, so they compare only between sites with like neighbours, and to about 0.03 electron. A positive imbalance makes Vzz more positive, but uneven p orbitals, which aren't counted, often outweigh it.", "The isomer shift is against Ir metal, from the density at the nucleus by a straight line that is fitted to the measured shifts of 7 sites. So few sites make the known error itself unsure, and five of them are complex ions, which we calculated in salts of our own choice.", "The remaining notes are on the crystal's structure and ground state.", "The magnetic order is undecided, since the lowest states are too close to rank with confidence. DFT often gives a metal weak moments that the real one lacks, so this one's may not be real.", "Spin–orbit coupling takes the ground state's largest spin moment from 0.33 to 0.22 μB."]}, "run_times": {"this_property": ["r²SCAN single point with electric field gradients (5 atoms, 3,645 k-points, spin-polarised): 85 s on 16 vCPUs (Intel Xeon).", "r²SCAN single point with electric field gradients on a coarser k-mesh as a check, 3 runs (5 atoms, 1,568 k-points, spin-polarised): 67 to 91 s each on 4 vCPUs (Intel Xeon), summing to 4.1 min.", "r²SCAN search for the lowest filling of the orbitals with electric field gradients on a coarser k-mesh as a check (5 atoms, 1,568 k-points, spin-polarised): 4.4 min on 4 vCPUs (Intel Xeon).", "r²SCAN single point (5 atoms, 960 k-points, spin-polarised): 23 s on 16 vCPUs (AMD EPYC).", "Together these used 63 vCPU-minutes."]}}